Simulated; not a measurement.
{"formula": "CsTl2YF6", "space_group": "R-3", "property": "relaxed structure and formation energy", "method": {"name": "r²SCAN", "program": "our DFT code", "known_error": "On oxides and halides in our tests, it missed measured formation enthalpies by 0.07 eV per atom and volumes by 1% on average. Its competing phases and elements may have used any of our builds. Put on one zero, their energies agreed within 0.13 meV per atom in nine of ten, but about one magnetic run in fifty ended in another state."}, "notes": ["A learned potential took the relaxation's first steps, and DFT finished it. No distortion of lower symmetry was looked for, except any that an order of spins or orbitals brings, so the crystal may be unstable against one.", "The values with spin–orbit coupling rest on a further run, with no atom moved. All the others leave it out. In our tests on six compounds, our DFT code and VASP differed by 0.01 eV per atom on average in the coupling's effect on the formation energy.", "The hull is built from a list of measured and predicted phases of these elements, in the same method. Most of those were relaxed by a learned potential and then loosely by DFT, which in a few left the potential's cell as it was.", "In our tests the cohesive energies of 22 transition metals missed by 0.4 eV per atom on average, and a compound carries its elements' errors in proportion.", "Without spin–orbit coupling, which lowers free atoms of Tl, Pb, Bi and Po, the cohesive energy is too high.", "The formation energy is relative to bcc Cs, hcp Tl, hcp Y (ferromagnetic in r²SCAN, unlike the real metal; the moments lower that metal by about 40 meV per Y atom) and F₂ molecules.", "Our list of phases has no other structure of this formula, so none was compared.", "The gap of a halide in r²SCAN is typically 25 to 35% too narrow, by our tests.", "With spin–orbit coupling a gap in r²SCAN is usually too narrow, so it needn't be nearer the real one than the gap without."], "structure": {"cell": {"a": 7.024, "c": 15.677}, "sites": [["Cs", "3a", 0, 0, 0], ["Tl", "6c", 0, 0, 0.2717], ["Y", "3b", 0, 0, 0.5], ["F", "18f", 0.0069, 0.2468, 0.5862]], "relaxed_in": "r²SCAN", "before_relaxation": {"source": "a calculated one from the Alexandria database", "space_group": "R-3", "cell": {"a": 7.073, "c": 16.289}, "sites": [["Cs", "3a", 0, 0, 0], ["Tl", "6c", 0, 0, 0.2741], ["Y", "3b", 0, 0, 0.5], ["F", "18f", 0.0077, 0.2511, 0.5826]]}}, "values": {"formation_energy_eV_per_atom": -3.101, "energy_above_hull_meV_per_atom": 49, "cohesive_energy_eV_per_atom": 4.53, "band_gap_eV": 4.93, "gap_is_direct": false, "least_direct_gap_eV": 5.16, "density_g_per_cm3": 5.54, "volume_Å3_per_atom": 22.33, "magnetic_order": "none", "formation_energy_with_spin_orbit_eV_per_atom": -3.063, "band_gap_with_spin_orbit_eV": 4.72, "least_direct_gap_with_spin_orbit_eV": 4.94, "dimensions_of_bonding": 3, "is_polar": false, "nearest_neighbours_Å": {"Y–F": 2.18, "Tl–F": 2.76, "Cs–F": 2.96}, "neighbours": {"Cs": "6 F at 2.96 Å", "Tl": "6 F (3 at 2.76 and 3 at 2.81 Å)", "Y": "6 F at 2.18 Å [YF₆ octahedron, angles 86 to 94°]", "F": "1 Y at 2.18 Å, 2 Tl at 2.76 and 2.81 Å and 1 Cs at 2.96 Å"}, "shortest_distances_of_other_pairs_Å": {"Tl–Y": 3.58}, "lowest_mixture_of_other_formulas": [{"formula": "TlF", "space_group": "Pbcm", "share_of_atoms": 0.4, "formation_energy_eV_per_atom": -1.882, "structure_is_from": "the Materials Project"}, {"formula": "CsY3F10", "space_group": "P6_3mc", "share_of_atoms": 0.35, "formation_energy_eV_per_atom": -4.297, "structure_is_by_analogy": true}, {"formula": "Cs3YF6", "space_group": "C2/c", "share_of_atoms": 0.25, "formation_energy_eV_per_atom": -3.573, "structure_is_by_analogy": true}], "energy_above_that_mixture_meV_per_atom": 49}, "notes_on_the_results": {"notes": ["Through its 6 F, Tl shares a face with 1 Y, edges with 3 Tl, and corners with 3 Y. Through its 6 F, Y shares faces with 2 Tl, and corners with 6 Tl. That count leaves out Cs.", "No moments survive from a start with parallel spins.", "The band gap is indirect, from Γ to the zone-boundary point k = (0, 0.5, 1). The least direct gap lies at a point near k = (0.01, 0.42, 1.06). Here k is in the reciprocal axes of the conventional cell."]}, "run_times": {"relaxation_and_ground_state": ["The learned potential PET-MAD, first guess at the structure, which DFT may not use (10 atoms): 11 s on 4 vCPUs (Intel Xeon).", "Our DFT code, r²SCAN single point, 3 runs (10 atoms): from 2 s (3×3×3 k-mesh) to 8 s (162 k-points) on 4 vCPUs (AMD EPYC), summing to 16 s.", "Our DFT code, r²SCAN relaxation (10 atoms, 50 k-points, 5 steps): 5 s on 4 vCPUs (AMD EPYC).", "Our DFT code, r²SCAN single point with band energies, 3 runs (10 atoms, 50 k-points): from 5 s to 7 s (both of those: bands at 19 k-points) on 4 vCPUs (AMD EPYC), summing to 19 s.", "Our DFT code, r²SCAN+SOC single point with band energies, 2 runs (10 atoms, 3×3×3 k-mesh): 4 s (bands at 10 k-points) and 10 s (with a search for the band edges over many further k-points) on 16 vCPUs.", "Together these used 7.1 vCPU-minutes."]}}